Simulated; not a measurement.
{"formula": "HfZr2TaN", "space_group": "P4/mmm", "property": "electric field gradients and quadrupole couplings", "method": {"name": "r²SCAN", "program": "dft", "known_error": "In our tests on 74 crystals, 83 quadrupole couplings of various elements lay typically 10% from the measured ones, and within 25% four times in five, though small ones can be far off."}, "notes": ["The gradients are for atoms at rest. Vzz is the tensor's principal value of largest size. A coupling is the size of eQVzz/h, for the isotope's tabulated quadrupole moment Q (Stone, IAEA, INDC(NDS)-0833, 2021).", "Spin–orbit coupling is left out, which can move the gradients at and beside Hf and Ta. In our tests it moved some heavy elements' by next to nothing, and Bi's in Bi₂Se₃ by over half."], "caution": "Some of these results are doubtful; see the notes after them.", "structure": {"cell": {"a": 4.517, "c": 4.396}, "sites": [["Hf", "1a", 0, 0, 0], ["Zr", "2e", 0, 0.5, 0.5], ["Ta", "1c", 0.5, 0.5, 0], ["N", "1b", 0, 0, 0.5]], "relaxed_in": "r²SCAN", "starting_structure": "a calculated one from the Alexandria database"}, "values": {"sites": {"Hf": {"Vzz_1e21_V_per_m2": -29.8, "asymmetry": 0.0, "isotope": "177Hf", "quadrupole_coupling_size_MHz": 2425, "highest_NQR_line_MHz": 520}, "Zr": {"Vzz_1e21_V_per_m2": -10.5, "asymmetry": 0.02, "isotope": "91Zr", "quadrupole_coupling_size_MHz": 44.8, "highest_NQR_line_MHz": 13.5}, "Ta": {"Vzz_1e21_V_per_m2": 4.88, "asymmetry": 0.0, "isotope": "181Ta", "quadrupole_coupling_size_MHz": 374, "highest_NQR_line_MHz": 80.2}, "N": {"Vzz_1e21_V_per_m2": -0.56, "asymmetry": 0.0, "Vzz_axis": "along c (towards a neighbouring Hf)", "isotope": "14N", "quadrupole_coupling_size_MHz": 0.277, "highest_NQR_line_MHz": 0.207}}}, "ground_state": {"method": "r²SCAN", "program": "dft", "energy_above_hull_meV_per_atom": 96, "magnetic_order": "none"}, "notes_on_the_results": {"notes": ["By Löwdin's projections, N's p orbital along the axis of Vzz holds 1.43 electrons, and the two across it 1.40 each on average. These counts move charge from anions to cations, so they compare only between sites with like neighbours, and to about 0.03 electron. In our tests an imbalance of under 0.2 electron followed the gradient poorly.", "At Hf, Zr and Ta, a coarser mesh of k-points may change the gradient by up to a quarter, or by 0.04 × 10²¹ V/m² where it is small."]}, "run_times": {"this_property": ["r²SCAN single point with electric field gradients, 2 runs (5 atoms): 30 s (1,960 k-points) and 47 s (4,212 k-points) on 4 vCPUs (Intel Xeon).", "r²SCAN single point (5 atoms, 972 k-points): 22 s on 4 vCPUs (Intel Xeon).", "Together these used 6.6 vCPU-minutes."]}}